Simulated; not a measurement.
{"formula": "Ni2IrSb", "space_group": "P4/mmm", "property": "Mössbauer parameters", "of": {"nucleus": "193Ir"}, "method": {"name": "r²SCAN", "program": "dft", "known_error": "These runs use's own PAW data, which differ from the ground state's."}, "notes": ["Spin–orbit coupling is left out, which can move the gradients at and beside Ir and Sb. In our tests it moved some heavy elements' by next to nothing, and Bi's in Bi₂Se₃ by over half."], "structure": {"cell": {"a": 3.825, "c": 3.728}, "sites": [["Ni", "2e", 0, 0.5, 0.5], ["Ir", "1a", 0, 0, 0], ["Sb", "1c", 0.5, 0.5, 0]], "relaxed_in": "r²SCAN", "starting_structure": "a calculated one from the Alexandria database"}, "values": {"sites": {"Ir": {"isomer_shift_mm_per_s": -0.5, "quadrupole_splitting_mm_per_s": -3.55, "Vzz_1e21_V_per_m2": -23.0, "asymmetry": 0, "Vzz_axis": "along c"}}}, "ground_state": {"method": "r²SCAN", "program": "dft", "energy_above_hull_meV_per_atom": 112, "magnetic_order": "none"}, "notes_on_the_results": {"notes": ["The parameters are for atoms at rest. Velocities are for the γ ray of 73 keV. The splitting has the sign of eQVzz, for the ground level's tabulated quadrupole moment Q of +751 mb (Stone, IAEA, INDC(NDS)-0833, 2021).", "By Löwdin's projections in the DFT code, Ir's d orbitals hold 8.23 electrons, and dxy + dx²−y² − (dxz + dyz)/2 − dz² is −0.09, with z along the axis of Vzz. These counts move charge from anions to cations, so they compare only between sites with like neighbours, and to about 0.03 electron. A positive imbalance makes Vzz more positive, but uneven p orbitals, which aren't counted, often outweigh it.", "The isomer shift is against Ir metal, from the density at the nucleus by a straight line that is fitted to the measured shifts of 7 sites. So few sites make the known error itself unsure, and five of them are complex ions, which we calculated in salts of our own choice."]}, "run_times": {"this_property": ["r²SCAN single point with electric field gradients (4 atoms, 18,000 k-points): 90 s on 4 vCPUs (Intel Xeon).", "r²SCAN single point with electric field gradients on a coarser k-mesh as a check (4 atoms, 6,750 k-points): 36 s on 4 vCPUs (Intel Xeon).", "r²SCAN single point (4 atoms, 3,744 k-points): 23 s on 4 vCPUs (AMD EPYC).", "Together these used 9.9 vCPU-minutes."]}}